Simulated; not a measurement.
{"formula": "AgSe", "space_group": "C2/c", "property": "band gap", "method": {"name": "HSE06, without phonons or spin–orbit coupling", "program": "dft", "known_error": "In our tests HSE06 closed several narrow gaps, of up to 0.3 eV, and an optical one of 0.75 eV. A zero can also be false where the real crystal has a lower symmetry."}, "notes": ["The calculation keeps the crystal's symmetry, so it could miss a gap that needs orbitals or charges to order, or atoms to pair."], "structure": {"cell": {"a": 6.423, "b": 4.468, "c": 6.557, "beta": 106.67}, "sites": [["Ag", "4c", 0.25, 0.25, 0], ["Se", "4e", 0, 0.1225, 0.25]], "relaxed_in": "r²SCAN", "starting_structure": "a calculated one from the Alexandria database"}, "values": {"band_gap_eV": 0.0}, "ground_state": {"method": "r²SCAN", "program": "dft", "energy_above_hull_meV_per_atom": 26, "band_gap_eV": 0.0, "magnetic_order": "none"}, "run_times": {"this_property": ["HSE06 single point with band energies (4 atoms, 196 k-points, bands at 9 k-points): 18 s on 16 vCPUs (AMD EPYC).", "HSE06 single point (4 atoms, 196 k-points): 11 s on 16 vCPUs (AMD EPYC).", "Together these used 7.7 vCPU-minutes."]}}